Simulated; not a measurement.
{"formula": "La3AlSi2", "space_group": "Pnma", "property": "orbital make-up of the electronic states", "method": {"name": "r²SCAN, with Löwdin's projections of the states", "program": "our DFT code", "known_error": "In our tests on 61 crystals, our DFT code and VASP agreed within 0.05 eV on a centre and 1 point on a share nine times in ten, but another choice of orbitals often changes a share by 10 to 60% of itself, and typically moves a centre by 0.1 eV, or by 0.3 for an early metal's d and 0.7 for a metal's p."}, "notes": ["Our DFT code projects the states on free atoms' orbitals, made orthogonal by Löwdin's method, and our own script averages over energy, so counts and shares are approximate.", "A shell's centre is the mean energy of the middle 80% of its filled states, over all its element's atoms, and its marks are the means around their 10% and 90% points. Its count includes its share of the bonds, so a formally empty shell has one too.", "Energies are from the Fermi level, and states are counted down to −12 eV, or −17 for La 5d, Al 3p and Si 3p. A shell may have gaps between its marks, so its centre is a mean and needn't be a level. Weight in a distant band can pull a mark far out, and the centre too.", "Densities of states are of both spins, and are converged to about 5%, except beside narrow peaks and in dips. Those at the Fermi level are averaged over about 0.1 eV, so beside a steep edge they take in its tail.", "The rest of the states lies in shells that aren't named, such as most elements' outer s, or in no orbital, as between the atoms. Most metals' empty p shells aren't projected on, so their neighbours' counts and shares take in part of that weight.", "The d shell of La is wide enough to take in part of the neighbours' states, so its weight in the filled states and at the Fermi level can be too high.", "The f shell of La is empty in the free atom, so its count is mixed in from other states, and its weight in the filled states and at the Fermi level depends much on the projection.", "The remaining notes are on the crystal's structure and ground state.", "r²SCAN can give a metal moments that are too large, or that the real one lacks, and can choose the wrong order."], "caution": "The crystal's structure or ground state is in some doubt; see the notes after the results.", "values": {"filled_shells": {"La 5d": {"electrons_per_atom": 2.2, "centre_eV": -1.63, "lower_mark_eV": -5.7, "upper_mark_eV": -0.2}, "La 4f": {"electrons_per_atom": 0.1, "centre_eV": -1.36, "lower_mark_eV": -4.2, "upper_mark_eV": -0.2}, "Al 3p": {"electrons_per_atom": 2.0, "centre_eV": -2.99, "lower_mark_eV": -7.7, "upper_mark_eV": -0.6}, "Si 3p": {"electrons_per_atom": 3.0, "centre_eV": -2.03, "lower_mark_eV": -4.1, "upper_mark_eV": -0.9}}, "states_at_the_fermi_level_per_eV_per_atom": 0.57, "mean_states_per_eV_per_atom_in_ranges_from_the_fermi_level": {"−1.5 to 0 eV": 0.71, "−0.3 to 0 eV": 0.67, "0 to 0.3 eV": 0.44, "0 to 1.5 eV": 0.75}, "shares_at_the_fermi_level_percent": {"La 5d": 69, "Si 3p": 11, "La 4f": 5, "Al 3p": 5, "the rest": 10}, "states_at_the_fermi_level_per_eV_per_atom_of_its_element": {"La 5d": 0.79, "La 4f": 0.061, "Al 3p": 0.16, "Si 3p": 0.18}}, "structure": {"cell": {"a": 12.278, "b": 4.293, "c": 12.354}, "sites": [["La", "4c", 0.0629, 0.25, 0.1145], ["La", "4c", 0.1899, 0.25, 0.7962], ["La", "4c", 0.3803, 0.25, 0.0622], ["Al", "4c", 0.1374, 0.25, 0.3653], ["Si", "4c", 0.3035, 0.25, 0.4846], ["Si", "4c", 0.4613, 0.25, 0.8179]], "relaxed_in": "r²SCAN", "starting_structure": "a calculated one from the Alexandria database"}, "ground_state": {"method": "r²SCAN", "program": "our DFT code", "energy_above_hull_meV_per_atom": 32, "magnetic_order": "antiferromagnetic", "kind_of_order_is_decided_in_this_method": false}, "notes_on_the_results": {"notes": ["Within 1.5 eV of the Fermi level the density of states, per eV and atom and averaged over about 0.1 eV, is highest (1.12) at the upper end of that range. Within 1.5 eV of the Fermi level it is lowest (0.40) at +0.20 eV.", "The remaining notes are on the crystal's structure and ground state.", "The magnetic order is undecided, since the lowest states are too close to rank with confidence."]}, "run_times": {"this_property": ["Our DFT code, r²SCAN single point with density of states (24 atoms, 72 k-points, 540-point k-mesh for the density of states, spin-polarised): 19 min on 16 vCPUs (AMD EPYC)."]}}